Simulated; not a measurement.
{"molecule": "BMe(NMe2)2", "what": "The cross section and rate for the ionisation of bis(dimethylamino)(methyl)borane by electrons, with its polarisability, in the gas", "formula": "C5H15BN2", "ligands": {"Me": "methyl", "NMe2": "dimethylamido"}, "about": "Each species is calculated as one molecule in vacuum, in its lowest form found. Molecules are chosen to fill series, and some have never been made.", "series": ["The ions of MMe(NMe2)2, in the gas", "The ions of B(NMe2)2X, in the gas", "The ions of BMeX2, in the gas", "The ions of BMe₃₋ₙ(NMe2)ₙ, in the gas", "The ions of BMe(NMe2)ₙ, in the gas"], "method": {"structure": "The lowest form found of the neutral, a singlet, from starts that the learned potential OrbMol-v2 proposed. It was relaxed in ωB97X-D3(BJ), in PySCF.", "cross_section": "The binary-encounter-Bethe (BEB) model of Kim and Rudd (Phys. Rev. A 50, 3954), a formula with no fitted constant, on the binding and kinetic energies of Hartree–Fock orbitals from PySCF 2.15.1. Those are in def2-TZVP. The level with the largest share (100%) of the orbital that ωB97X-D3(BJ)'s ion lacks is moved to ωB97M-V's vertical ionisation energy, as is any that lies above that, and the others keep Hartree–Fock's energies, which are often too deep. The rates depend strongly on those levels, so they're rougher than the peak. It's the total over all the ions that a collision gives, but leaves out excitation followed by autoionisation. Orbitals of like energies are listed together.", "on_G₀W₀'s_levels": "The same sum, on ωB97X-D3(BJ)'s orbitals in that basis, with their binding energies from PySCF's G₀W₀ (density-fitted, by analytic continuation), and with no level moved. Each estimates a band of the photoelectron spectrum, without spin–orbit coupling, though beyond about 20 eV a real band often breaks up into satellites. Levels that DFT puts deeper than 40 eV only keep DFT's energies, and are marked so. A level's make-up is Löwdin's, in the free atoms' orbitals.", "dipole_and_polarisability": "ωB97M-V without its VV10 term, in PySCF, with all electrons in x2c-TZVPPall and diffuse functions. The polarisability is the electronic part alone, from the dipole in small static fields."}, "checks_against_measurements": ["On 13 measured peak cross sections of main-group molecules (etchants, CO2 and halides of Si, Ga, Ge and Sn), BEB on Hartree–Fock's levels is off by a mean of 1.54 Å² (20.6%), and it misses the limits that were set beforehand (20% in values, 50% in their differences, and 85% of those with the right sign). Its mean signed error is -9.8%, and its largest is 3.71 Å². Its differences between related molecules are 38% off, and 10 of the 11 that are clearly not zero have the right sign. On those 13, BEB on G₀W₀'s levels is off by 22.7%, and misses the limits too. On 7 more (alcohols, oxides of nitrogen and C2H2), which are too few to judge, the two are off by 12.5% and 20.6%, or 16.1% and 19.5% with a rough value for SiMe4.", "The rates, and the cross sections away from the peak, aren't checked.", "On 240 measured photoelectron bands up to 20 eV, of 50 small closed-shell molecules with no metal (matched in order), G₀W₀ is off by a mean of 0.24 eV (1.6%) and at most 1.0 eV, which passes the limit of 3% that was set beforehand. On 58 measured first bands of closed shells, many with heavy atoms, G₀W₀ is off by a mean of 0.15 eV (1.3%) and at most 0.5 eV, which passes the limit of 3% that was set beforehand. Radicals' aren't checked.", "On 16 measured polarisabilities (of hydrides, halides, three metallocenes and OsO4), ωB97M-V is off by a mean of 0.31 Å³ (3.6%), which passes the limit of 6% that was set beforehand, as do its trends. It had no case like this one, so this counts as unchecked."], "vertical_ionisation_energy_eV": {"ωB97M-V": 7.72, "PBE0-D3(BJ)": 7.43, "r²SCAN-D4": 7.24, "B2GP-PLYP-D3(BJ)": 7.64, "CCSD(T)": 7.75}, "Hartree–Fock_orbitals_[binding_eV,kinetic_eV,electrons]": [[8.9, 43.6, 2, "moved to the ionisation energy"], [10.4, 37.6, 2], [12.5, 36.5, 2], [13.2, 35.6, 2], [13.6, 33.6, 2], [14.0, 30.8, 4], [14.4, 27.3, 4], [14.7, 27.5, 2], [14.8, 30.6, 2], [15.7, 34.8, 2], [16.4, 31.3, 2], [16.9, 27.9, 4], [17.6, 30.3, 2], [18.6, 34.6, 2], [22.8, 40.0, 2], [23.6, 38.2, 2], [25.3, 36.3, 4], [26.0, 34.7, 2], [32.1, 48.1, 2], [32.9, 46.6, 2], [206.2, 296.6, 2], [305.6, 435.9, 10], [422.6, 601.8, 4]], "BEB_cross_section_Å²": {"8 eV": 0.0527, "10 eV": 0.46, "12 eV": 1.02, "15 eV": 2.38, "20 eV": 6.6, "30 eV": 13.2, "50 eV": 18.8, "70 eV": 20.1, "100 eV": 19.7, "200 eV": 15.7, "500 eV": 9.22, "1000 eV": 5.59}, "its_peak": {"eV": 76, "Å²": 20.2}, "BEB_rate_coefficient_for_Maxwellian_electrons_m³_per_s": {"kT = 2 eV": {"value": 6.2e-16, "with_the_methods'_highest_and_lowest_ionisation_energies": [6.1e-16, 8e-16]}, "kT = 3 eV": {"value": 4.1e-15, "with_the_methods'_highest_and_lowest_ionisation_energies": [4.1e-15, 4.7e-15]}, "kT = 5 eV": {"value": 2.5e-14, "with_the_methods'_highest_and_lowest_ionisation_energies": [2.5e-14, 2.7e-14]}, "kT = 10 eV": {"value": 1.3e-13, "with_the_methods'_highest_and_lowest_ionisation_energies": [1.3e-13, 1.4e-13]}}, "on_G₀W₀'s_levels": {"G₀W₀_levels_[binding_eV,kinetic_eV,electrons,make-up]": [[8.0, 45.0, 2, "75% N 2p"], [9.5, 37.9, 2, "54% N 2p, 21% H 1s"], [11.5, 37.2, 2, "54% C 2p"], [12.4, 36.7, 2, "45% C 2p, 31% H 1s"], [12.8, 34.5, 2, "47% C 2p, 32% H 1s"], [13.2, 31.4, 4, "55% C 2p, 36% H 1s"], [13.7, 27.9, 4, "57% C 2p, 36% H 1s"], [13.9, 27.9, 2, "57% C 2p, 36% H 1s"], [13.9, 31.4, 2, "53% C 2p, 30% H 1s"], [14.7, 36.0, 2, "49% C 2p, 28% N 2p"], [15.4, 30.9, 4, "49% C 2p, 23% N 2p"], [15.6, 27.1, 2, "47% C 2p, 22% H 1s"], [16.3, 30.5, 2, "43% C 2p, 26% N 2p"], [17.1, 34.8, 2, "37% C 2p, 30% N 2p"], [20.3, 41.2, 2, "32% H 1s, 24% C 2s"], [21.0, 39.2, 2, "30% H 1s, 29% C 2s"], [22.1, 35.8, 2, "46% C 2s, 31% H 1s"], [22.8, 37.3, 4, "46% C 2s, 30% H 1s"], [27.4, 48.8, 2, "43% N 2s, 23% C 2s"], [28.0, 47.2, 2, "45% N 2s, 22% C 2s"], [185.7, 296.1, 2, "99% B 1s", "DFT's"], [279.6, 435.5, 10, "99% C 1s", "DFT's"], [391.6, 601.3, 4, "100% N 1s", "DFT's"]], "BEB_cross_section_Å²": {"8 eV": 0.00134, "10 eV": 0.433, "12 eV": 1.1, "15 eV": 3.08, "20 eV": 8.06, "30 eV": 15.4, "50 eV": 21.3, "70 eV": 22.5, "100 eV": 21.9, "200 eV": 17.2, "500 eV": 10.1, "1000 eV": 6.08}, "its_peak": {"eV": 73, "Å²": 22.5}, "BEB_rate_coefficient_for_Maxwellian_electrons_m³_per_s": {"kT = 2 eV": 6.8e-16, "kT = 3 eV": 4.8e-15, "kT = 5 eV": 3e-14, "kT = 10 eV": 1.5e-13}, "agreement": "Its first level, at 7.99 eV, is 3% above ωB97M-V's vertical ionisation energy. Its peak is 12% above that on Hartree–Fock's levels, and its rate at kT = 3 eV is 17% above theirs."}, "in_ωB97M-V": {"dipole_moment_D": 0.64, "mean_polarisability_Å³": 14.5}, "atoms_in_ωB97X-D3(BJ)_Å": "B 0.000 0.000 0.000; C -0.445 0.969 1.187; H -1.301 0.525 1.725; H 0.334 1.135 1.944; H -0.780 1.955 0.827; C -0.405 -0.536 -2.461; N -0.852 -0.127 -1.144; C -2.228 0.331 -1.154; H -0.832 -1.508 -2.777; H 0.688 -0.606 -2.498; H -0.714 0.215 -3.212; H -2.566 0.588 -0.143; H -2.900 -0.457 -1.541; H -2.358 1.221 -1.799; C 2.322 -0.410 0.952; N 1.213 -0.761 0.088; C 1.403 -2.058 -0.532; H 2.219 0.613 1.335; H 3.276 -0.457 0.394; H 2.411 -1.099 1.815; H 2.179 -2.047 -1.321; H 0.466 -2.424 -0.969; H 1.722 -2.794 0.229", "run_times": ["ωB97X-D3(BJ) relaxations of a neutral species, with its vibrations, and its single points in four functionals and with spin–orbit coupling, and its ions at that structure, its Hartree–Fock orbitals and its dipole in small fields, in PySCF (23 atoms): 868 s on 8 vCPUs (AMD EPYC).", "ωB97X-D3(BJ) single points of a neutral and its cation, with the neutral's Hartree–Fock orbitals and G0W0 levels, in PySCF (23 atoms): 112 s on 8 vCPUs (AMD EPYC)."]}